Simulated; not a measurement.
{"material": "amorphous Sc₀.₈Al₀.₂O₁.₂₉N₀.₁₄ on GaN", "family": "amorphous insulators on GaN and silicon carbide", "design": {"channel": "GaN", "host": "Sc", "guest": "Al", "share": 0.2, "nitrogen": 0.1}, "what": "one cell of amorphous Sc₀.₈Al₀.₂O₁.₂₉N₀.₁₄", "formula": "Al9Sc36N7O57", "method": "Quenched from the melt with the learned potential PET-MAD, which also gave the vibrations, and relaxed with its cell in r²SCAN (our DFT code). The gap with vibrations is from one snapshot, so its difference from the gap at rest is noisy. A gap is at Γ. It passes over one filled level for every 20 anions, and up to as many empty ones that are spread over fewer than ten atoms. The optical permittivity is from r²SCAN in VASP.", "check_against_measurements": {"summary": "Barriers for holes were compared with 18 photoemission values from three groups, mostly of simple oxides on GaN. A change of insulator within one group's values was 0.63 eV off, against 1.03 eV for predicting no change, but among the metal oxides alone it was hardly better than predicting no change. Barriers for electrons failed the same check (1.6 eV off, no better than no change), and oxynitrides, the interface's own dipole and the other properties are unchecked.", "properties": {"barrier for holes": {"bar": "missed, with an error in a change of 0.63 eV, where 0.5 was allowed and predicting no change gives 1.03", "least_change_taken_as_resolved": "0.65 eV"}}, "failed": {"barrier for electrons": "an error in a change of 1.63 eV, against a bar of 0.50 and 1.60 for predicting no change"}}, "known_limit": "Against 12 measured cases on GaN and SiC, ten of this method's conduction edges were within about 0.8 eV, as often high as low. MgO's was about 3 eV too low, and that of an oxide of Al and Ti 1.5 eV too high. So a change in the barrier for electrons between insulators was no better than predicting none.", "caveats": ["By our own rule, a cell is partly crystallised if its cations' strongest Bragg peak is over half a perfect crystal's. Glassy ones have 0.15 to 0.4 of it, and some lie between.", "The hybrid's gaps of these glasses can miss those of real films by about 2 eV either way. Silica's is 9.9 eV against a measured 8.9 (Afanas'ev and Stesmans, 2000), and MgO's barriers on GaN are 2.3 eV for holes and 0.1 for electrons, against a measured 1.2 and 2.8 (Supardan and colleagues, 2019)."], "quench_ps": 13.8, "partly_crystallised": false, "gap_ev": {"r2scan": 3.51, "hse06": 4.538, "dielectric_dependent_pbe0": 5.296, "dielectric_dependent_pbe0_with_vibrations": 5.257}, "cations": {"Al": {"anions_around": 4.444, "median_bond_angstrom": 1.844}, "Sc": {"anions_around": 5.778, "median_bond_angstrom": 2.126}}, "largest_force_left_ev_angstrom": 0.046, "structure_from_learned_potential": {"lattice_angstrom": [[11.122, 0.0, 0.0], [0.0, 11.122, 0.0], [0.0, 0.0, 11.122]], "sites_fractional": [["Sc", 0.4307, 0.5517, 0.5926], ["O", 0.0051, 0.5091, 0.5484], ["N", 0.9699, 0.2142, 0.4057], ["Sc", 0.4822, 0.9845, 0.8659], ["Sc", 0.2305, 0.9597, 0.1081], ["Sc", 0.2939, 0.7276, 0.3852], ["O", 0.8117, 0.7912, 0.7773], ["Sc", 0.4182, 0.4492, 0.3215], ["Sc", 0.1637, 0.2732, 0.9844], ["O", 0.1957, 0.5842, 0.6848], ["Al", 0.9062, 0.0845, 0.3266], ["N", 0.1518, 0.8489, 0.441], ["Sc", 0.3156, 0.686, 0.0793], ["Sc", 0.2779, 0.7519, 0.7301], ["Sc", 0.4476, 0.2934, 0.7803], ["Sc", 0.684, 0.4618, 0.086], ["Sc", 0.9784, 0.4283, 0.713], ["Sc", 0.0326, 0.9345, 0.5696], ["Sc", 0.7877, 0.671, 0.5968], ["O", 0.3484, 0.988, 0.2608], ["O", 0.9319, 0.7704, 0.5709], ["O", 0.7481, 0.0627, 0.2924], ["O", 0.1174, 0.8267, 0.7079], ["Sc", 0.9902, 0.8513, 0.8496], ["O", 0.8674, 0.7823, 0.2814], ["O", 0.6166, 0.9719, 0.9919], ["Al", 0.5078, 0.1172, 0.5317], ["O", 0.842, 0.4514, 0.2559], ["O", 0.8508, 0.4791, 0.0047], ["O", 0.6835, 0.7466, 0.9659], ["N", 0.4084, 0.1882, 0.6413], ["O", 0.2358, 0.1665, 0.3742], ["O", 0.7112, 0.6161, 0.1876], ["O", 0.5731, 0.4077, 0.2359], ["Sc", 0.6415, 0.1562, 0.9996], ["O", 0.6333, 0.5165, 0.9077], ["O", 0.5074, 0.1622, 0.8863], ["O", 0.6641, 0.1018, 0.5691], ["O", 0.2942, 0.3545, 0.2303], ["Sc", 0.2908, 0.2535, 0.5287], ["O", 0.0735, 0.4315, 0.8705], ["Sc", 0.639, 0.2184, 0.2734], ["N", 0.3704, 0.7218, 0.5582], ["Sc", 0.9756, 0.0304, 0.0589], ["Sc", 0.9141, 0.3955, 0.4071], ["Sc", 0.0981, 0.242, 0.2611], ["O", 0.5943, 0.6303, 0.6859], ["Sc", 0.5043, 0.6519, 0.8708], ["O", 0.528, 0.5369, 0.4432], ["Al", 0.6588, 0.4905, 0.7499], ["O", 0.3184, 0.4329, 0.4895], ["O", 0.38, 0.9231, 0.0174], ["Al", 0.8605, 0.6198, 0.2636], ["O", 0.4419, 0.9708, 0.5101], ["O", 0.6423, 0.9489, 0.7649], ["Sc", 0.3638, 0.1815, 0.2378], ["O", 0.8066, 0.5995, 0.4256], ["O", 0.4856, 0.2086, 0.3958], ["O", 0.1378, 0.0816, 0.5673], ["O", 0.6148, 0.3493, 0.7016], ["N", 0.9153, 0.2517, 0.673], ["O", 0.2059, 0.1469, 0.1173], ["Sc", 0.7689, 0.9563, 0.6329], ["O", 0.4406, 0.8292, 0.7732], ["O", 0.8831, 0.9803, 0.4636], ["O", 0.9807, 0.6826, 0.9199], ["O", 0.3388, 0.5984, 0.2539], ["O", 0.9347, 0.1735, 0.1711], ["Sc", 0.5134, 0.8277, 0.6044], ["Sc", 0.0836, 0.6834, 0.5662], ["Sc", 0.737, 0.262, 0.6043], ["Sc", 0.6762, 0.4928, 0.3629], ["O", 0.0208, 0.1733, 0.9288], ["O", 0.734, 0.3414, 0.4456], ["Al", 0.627, 0.7283, 0.1159], ["Sc", 0.7443, 0.8869, 0.3549], ["O", 0.3188, 0.6709, 0.8906], ["Al", 0.1549, 0.4611, 0.4966], ["O", 0.6845, 0.8282, 0.5267], ["Al", 0.033, 0.205, 0.5586], ["O", 0.2077, 0.5466, 0.0472], ["O", 0.7969, 0.1909, 0.9049], ["O", 0.102, 0.927, 0.9823], ["Al", 0.7257, 0.8857, 0.8934], ["Sc", 0.0495, 0.8091, 0.2803], ["O", 0.611, 0.8396, 0.2267], ["Sc", 0.0244, 0.5408, 0.021], ["O", 0.0957, 0.4021, 0.3553], ["N", 0.8179, 0.5273, 0.7242], ["Sc", 0.2492, 0.5005, 0.8476], ["O", 0.4926, 0.665, 0.0597], ["O", 0.9267, 0.006, 0.7284], ["O", 0.0193, 0.9806, 0.2372], ["O", 0.4227, 0.494, 0.7703], ["Sc", 0.5039, 0.9656, 0.1515], ["O", 0.1362, 0.3273, 0.5927], ["O", 0.0636, 0.366, 0.1109], ["O", 0.7202, 0.2869, 0.1049], ["Sc", 0.8919, 0.2943, 0.0433], ["Sc", 0.2682, 0.9977, 0.4363], ["Al", 0.9157, 0.1503, 0.8059], ["O", 0.2963, 0.3268, 0.8845], ["O", 0.8615, 0.9382, 0.961], ["O", 0.1669, 0.6075, 0.4168], ["Sc", 0.1723, 0.5074, 0.2301], ["O", 0.2125, 0.7919, 0.1905], ["N", 0.5272, 0.1429, 0.1558], ["O", 0.0135, 0.6185, 0.2011], ["Sc", 0.8124, 0.631, 0.8805]]}, "structure_after_r2scan": {"lattice_angstrom": [[11.339, 0.199, -0.09], [0.199, 11.355, 0.046], [-0.09, 0.046, 10.591]], "sites_fractional": [["Sc", 0.4155, 0.5591, 0.5947], ["O", 0.0118, 0.5059, 0.5637], ["N", 0.9747, 0.2127, 0.408], ["Sc", 0.4775, 0.0159, 0.8412], ["Sc", 0.2257, 0.9694, 0.0939], ["Sc", 0.2828, 0.7238, 0.3777], ["O", 0.8014, 0.7928, 0.769], ["Sc", 0.4225, 0.4348, 0.3281], ["Sc", 0.1672, 0.2765, 0.9774], ["O", 0.2183, 0.5835, 0.673], ["Al", 0.9092, 0.0885, 0.324], ["N", 0.1454, 0.8435, 0.4344], ["Sc", 0.3095, 0.6764, 0.0839], ["Sc", 0.2811, 0.7638, 0.7265], ["Sc", 0.4596, 0.3018, 0.791], ["Sc", 0.6943, 0.4559, 0.0892], ["Sc", 0.9607, 0.4281, 0.7239], ["Sc", 0.0302, 0.93, 0.5663], ["Sc", 0.7881, 0.6812, 0.5938], ["O", 0.3415, 0.9824, 0.2567], ["O", 0.9323, 0.7686, 0.5666], ["O", 0.7574, 0.0716, 0.2744], ["O", 0.1124, 0.8169, 0.7105], ["Sc", 0.9778, 0.843, 0.8505], ["O", 0.8658, 0.7756, 0.2749], ["O", 0.6062, 0.9701, 0.9845], ["Al", 0.5107, 0.1153, 0.5397], ["O", 0.8428, 0.4498, 0.2457], ["O", 0.8557, 0.4691, 0.9895], ["O", 0.6715, 0.7478, 0.9605], ["N", 0.4155, 0.1704, 0.6676], ["O", 0.2414, 0.1592, 0.3851], ["O", 0.7082, 0.6158, 0.1872], ["O", 0.577, 0.4085, 0.236], ["Sc", 0.6571, 0.1399, 0.0169], ["O", 0.6314, 0.527, 0.916], ["O", 0.5361, 0.1792, 0.8945], ["O", 0.6674, 0.1089, 0.5589], ["O", 0.2958, 0.3487, 0.234], ["Sc", 0.3023, 0.2476, 0.5394], ["O", 0.0839, 0.4349, 0.862], ["Sc", 0.6402, 0.2209, 0.2834], ["N", 0.3702, 0.7349, 0.55], ["Sc", 0.9549, 0.0307, 0.0507], ["Sc", 0.917, 0.3932, 0.4076], ["Sc", 0.1034, 0.2401, 0.2654], ["O", 0.5841, 0.6451, 0.6879], ["Sc", 0.5043, 0.6722, 0.8759], ["O", 0.5266, 0.5269, 0.4528], ["Al", 0.6447, 0.5005, 0.7478], ["O", 0.3209, 0.4245, 0.5005], ["O", 0.3682, 0.9703, 0.9927], ["Al", 0.8605, 0.6168, 0.2622], ["O", 0.4459, 0.9768, 0.5101], ["O", 0.6342, 0.9517, 0.75], ["Sc", 0.3633, 0.1766, 0.2397], ["O", 0.8125, 0.5899, 0.4262], ["O", 0.4773, 0.222, 0.4091], ["O", 0.1341, 0.0692, 0.5764], ["O", 0.6179, 0.3561, 0.703], ["N", 0.9139, 0.2535, 0.6743], ["O", 0.2086, 0.1507, 0.1188], ["Sc", 0.7687, 0.957, 0.6257], ["O", 0.4383, 0.8393, 0.7749], ["O", 0.8797, 0.9832, 0.4615], ["O", 0.9695, 0.6752, 0.9159], ["O", 0.3372, 0.5859, 0.2555], ["O", 0.9477, 0.1747, 0.1727], ["Sc", 0.5181, 0.8264, 0.6025], ["Sc", 0.0823, 0.6794, 0.5672], ["Sc", 0.7357, 0.2634, 0.6059], ["Sc", 0.6743, 0.4961, 0.3675], ["O", 0.0328, 0.1791, 0.92], ["O", 0.7382, 0.3397, 0.4395], ["Al", 0.6247, 0.7333, 0.1202], ["Sc", 0.7519, 0.8951, 0.3409], ["O", 0.3216, 0.6728, 0.8884], ["Al", 0.1597, 0.456, 0.5132], ["O", 0.6876, 0.8329, 0.515], ["Al", 0.0419, 0.202, 0.5662], ["O", 0.2047, 0.5431, 0.0431], ["O", 0.8196, 0.1575, 0.9273], ["O", 0.0841, 0.9295, 0.9795], ["Al", 0.713, 0.8839, 0.8888], ["Sc", 0.0437, 0.807, 0.265], ["O", 0.6147, 0.8494, 0.2257], ["Sc", 0.0233, 0.5345, 0.017], ["O", 0.0965, 0.3979, 0.3644], ["N", 0.803, 0.532, 0.7192], ["Sc", 0.2568, 0.5029, 0.8477], ["O", 0.4825, 0.6994, 0.0699], ["O", 0.9239, 0.002, 0.7297], ["O", 0.0031, 0.9752, 0.2336], ["O", 0.4338, 0.4949, 0.7738], ["Sc", 0.4936, 0.9646, 0.1411], ["O", 0.1455, 0.3152, 0.6008], ["O", 0.0664, 0.3646, 0.111], ["O", 0.7253, 0.2824, 0.1088], ["Sc", 0.8977, 0.2917, 0.0465], ["Sc", 0.2695, 0.9888, 0.4401], ["Al", 0.9242, 0.1448, 0.8037], ["O", 0.3063, 0.3324, 0.8881], ["O", 0.8473, 0.9192, 0.9686], ["O", 0.1692, 0.5987, 0.4196], ["Sc", 0.1741, 0.4977, 0.2353], ["O", 0.2116, 0.7926, 0.1799], ["N", 0.5293, 0.1351, 0.1688], ["O", 0.012, 0.6121, 0.2008], ["Sc", 0.8016, 0.6311, 0.8823]]}, "run_times": ["r²SCAN and HSE06 on the channel's crystal in our DFT code (4 atoms): 11 s on 16 vCPUs (Intel Xeon).", "melt, quench and vibrations of the glass with PET-MAD, 6 runs (109 atoms): 1,763 to 2,890 s each on 4 vCPUs (AMD EPYC).", "r²SCAN relaxation of the glass in our DFT code, 6 runs (109 atoms): 125 to 266 s each on 16 vCPUs (AMD EPYC, Intel Xeon).", "levels of the glass in our DFT code, once with HSE06 and twice with dielectric-dependent PBE0, 6 runs (109 atoms): 244 to 456 s each on 16 vCPUs (AMD EPYC, Intel Xeon).", "melt and quench of the insulator on the channel with PET-MAD, 10 runs (298 atoms): 784 to 1,813 s each on 16 vCPUs (AMD EPYC, Intel Xeon).", "r²SCAN relaxation of the stack in our DFT code, 10 runs (388 atoms): 378 to 785 s each on 16 vCPUs (AMD EPYC, Intel Xeon)."]}